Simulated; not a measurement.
{"formula": "CaZr2TeO8", "space_group": "Cmmm", "property": "point defect", "of": {"defect": "Zr on Ca's site"}, "method": {"name": "HSE06 supercell at one k-point, with the atoms held where r²SCAN left them after a search in PBEsol, and corrected for its size", "program": "VASP 6.6.1, with our DFT code for the band gap and the permittivities, and pydefect 0.10.1 for the correction"}, "notes": ["Charges from +2 to 0 were calculated, in a supercell of 48 atoms whose images lie 9.5 Å apart. There, at one mean-value k-point, away from Γ, VASP relaxed eleven defect structures with PBEsol, and then, with r²SCAN, the best at each charge that the defect held. A relaxation stops, often at its first step in the second functional, once it is predicted to gain under 4 meV more in the first or 8 meV in the second, and that gain is counted. One that runs out of steps may have up to 50 meV left. The size correction (after Kumagai and Oba) uses a static permittivity of 15.9 to 19.2 by axis.", "Only the nearest neighbours are listed, so longer bonds may be left out.", "The remaining notes are on the crystal's structure and ground state.", "The gap in r²SCAN is typically 20 to 30% too narrow, by our tests."], "caution": "Some of these results are doubtful; see the notes after them.", "values": {"host_band_gap_eV": 3.94, "stable_charges": [2, 0], "further_charges_may_be_stable": true, "transition_levels": [{"charges": "+2/0", "above_valence_band_eV": 2.34, "below_conduction_band_eV": 1.6}]}, "structure": {"cell": {"a": 6.759, "b": 6.889, "c": 6.605}, "sites": [["Ca", "2a", 0, 0, 0], ["Zr", "4l", 0, 0.5, 0.2442], ["Te", "2d", 0, 0, 0.5], ["O", "4i", 0, 0.3204, 0], ["O", "4j", 0, 0.285, 0.5], ["O", "8o", 0.195, 0, 0.2894]], "relaxed_in": "r²SCAN", "starting_structure": "a calculated one from the Alexandria database"}, "ground_state": {"method": "r²SCAN", "program": "our DFT code", "energy_above_hull_meV_per_atom": 63, "magnetic_order": "none"}, "notes_on_the_results": {"notes": ["VASP then ran HSE06 on three of the defect's structures and on the perfect cell, with the atoms held. Those are the states that were stable in r²SCAN or might become so, with any other spin that lay lowest in PBEsol but that neither of the two could hold, and the hybrid hasn't tested any other charge. The valence-band top is the perfect cell's highest level, moved by r²SCAN's step from its k-point to the true top, and the gap of 3.9 eV is HSE06's by our DFT code. These values leave out spin–orbit coupling, which hardly changes the ground state's gap.", "As the Fermi level rises through the gap, the defect's charge goes from +2 to 0. (+2/0) lies 2.34 eV above the valence-band top and 1.60 eV below the conduction-band bottom. It takes more than one electron at once (negative U), and there the charge +1 lies 0.37 eV higher. No negative state was found to be stable in the gap.", "Counting from the valence-band top, the study from r²SCAN's energies, in the same gap, has (+2/0) at 2.44 eV.", "At a charge of +2, it has 6 O at 2.07 to 2.18 Å, where Ca had 6 O at 2.21 to 2.32 Å. At a charge of 0, it has 6 O at 1.97 to 2.25 Å, where Ca had 6 O at 2.21 to 2.32 Å.", "Where Zr has a partly filled d or f shell, its levels are less sure, since its structures and spins come from semilocal functionals, and a hybrid too can misplace such a shell. No run was made at a negative charge, since the search stops where PBEsol shows no level of the defect's own for more electrons, so such a state isn't ruled out.", "HSE06 often makes so wide a gap too narrow, by a few tenths of an eV or, in the widest, by over 2 eV, so levels may lie further from one edge or both than is given, and one just inside the true gap may be missed."], "on_the_method": {"known_error": "This sort of defect wasn't checked systematically, but donors' levels deeper than 0.1 eV were 0.3 eV from measured ones on average, and anion vacancies' 0.5 eV."}}, "run_times": {"this_property": ["Our DFT code, r²SCAN single point (12 atoms, 72 k-points): 8 s on 4 vCPUs (Intel Xeon).", "Our DFT code, HSE06 single point (12 atoms, 64 k-points): 36 s on 16 vCPUs (Intel Xeon).", "Our DFT code, r²SCAN single point with band energies (12 atoms, 108 k-points, bands at 4 k-points): 10 s on 4 vCPUs (Intel Xeon).", "Our DFT code, r²SCAN DFPT Γ-point phonons, permittivity and Born charges with their ground state (12 atoms, 72 k-points, further k-points of its own for the field's response): 27 s on 16 vCPUs (AMD EPYC).", "pydefect, finite-size charge corrections, 10 runs: 2 to 3 s each on 4 vCPUs (AMD EPYC), summing to 26 s.", "Its runs, timed or not, include those on the perfect crystal, and the semilocal search for the defect's structures."]}}